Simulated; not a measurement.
{"formula": "ScZr2Cu", "space_group": "I4/mmm", "property": "magnetic moments under pressure", "method": {"name": "r²SCAN, from cells of slightly less and more volume with the shape and atoms relaxed, at 0 K", "program": "dft", "known_error": "In our tests of r²SCAN on three strongly magnetic metals, the net moment's fall with pressure was within 12% of the measured one in two of them, but three times too small in YFe₂, and in 29 crystals whose d ln m/d ln V was 1 or more, another meta-GGA found no magnetic order in half, and typically differed by a factor of two in the rest."}, "caution": "The crystal's structure or ground state is in some doubt; see the notes after the results.", "values": {"log_moment_slope_with_log_volume": 3.43, "hydrostatic_bulk_modulus_GPa": 91.4}, "structure": {"cell": {"a": 4.539, "c": 15.685}, "sites": [["Sc", "4e", 0, 0, 0.1443], ["Zr", "4c", 0, 0.5, 0], ["Zr", "4e", 0, 0, 0.36], ["Cu", "4d", 0, 0.5, 0.25]], "relaxed_in": "r²SCAN", "starting_structure": "a calculated one from the Alexandria database"}, "ground_state": {"method": "r²SCAN", "program": "dft", "energy_above_hull_meV_per_atom": 50, "magnetic_order": "ferromagnetic", "kind_of_order_is_decided_in_this_method": false}, "notes_on_the_results": {"notes": ["With 2% less and more volume (steps of 0.02 in ln V), and the shape and atoms relaxed, in the same magnetic order, the pressure changes by +1.89 and −1.77 GPa, which is a bulk modulus of 91.4 GPa. Each 1% of volume changes a by 0.31% and c by 0.39%.", "The integral of the spin density's size, which is 0.07 μB per atom, changes by −7.88% when squeezed and by +5.83% when stretched, so d ln m/d ln V is 3.43. The net moment changes by −0.016 and +0.011 μB per formula unit.", "The remaining notes are on the crystal's structure and ground state.", "The magnetic order is undecided, since the lowest states are too close to rank with confidence. DFT often gives a metal weak moments that the real one lacks, so this one's may not be real."]}, "run_times": {"this_property": ["r²SCAN relaxation in a fixed cell, 5 runs (8 atoms, 576 k-points, spin-polarised): from 11 s (1 step) to 26 s (3 steps) on 16 vCPUs (AMD EPYC), summing to 91 s."]}}